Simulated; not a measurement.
{"formula": "InSCl", "space_group": "P2_1/c", "property": "effective masses", "method": {"name": "r²SCAN+rVV10 without spin–orbit coupling or phonons, as the bare bands' conductivity masses, averaged over each edge's carriers at 300 K", "program": "The DFT code and BoltzTraP2 26.3.1", "known_error": "In our tests against HSE06 with spin–orbit coupling, r²SCAN's mean masses were 8% off for the electrons of 12 semiconductors and 13% off for the holes of nine, which were mostly too light."}, "notes": ["The layers lie in the bc plane.", "A carrier's mass is the harmonic mean over directions.", "The distance to the next band is the least at one k-point, among the states within 0.1 eV of the edge.", "The remaining notes are on the crystal's structure and ground state.", "The gap in r²SCAN+rVV10 is typically 20 to 30% too narrow, by our tests."], "caution": "The crystal's structure or ground state is in some doubt; see the notes after the results.", "values": {"electron_mass_mₑ": 0.37, "electron_masses_by_direction_mₑ": {"at 4° from a": 0.41, "across that direction": 0.35}, "electron_mass_within_layers_mₑ": 0.35, "electron_density_of_states_mass_mₑ": 0.36, "effective_density_of_conduction_states_at_300_K_per_cm3": 5.5e+18, "conduction_bottom_at": "Γ", "distance_to_the_next_conduction_band_eV": 0.0, "hole_mass_mₑ": 2.7, "hole_masses_by_direction_mₑ": {"at 4° from a": 1.1, "along b": 8.8, "at 4° from the normal to the ab plane": 9.1}, "hole_mass_within_layers_mₑ": 6.6, "hole_density_of_states_mass_mₑ": 4.3, "effective_density_of_valence_states_at_300_K_per_cm3": 2.3e+20, "valence_top_at": "Γ", "distance_to_the_next_valence_band_eV": 0.0}, "structure": {"cell": {"a": 6.441, "b": 7.345, "c": 6.714, "beta": 112.4}, "sites": [["In", "4e", -0.0274, 0.1265, 0.2681], ["S", "4e", 0.2346, 0.622, 0.9741], ["Cl", "4e", 0.256, 0.1225, 0.0156]], "relaxed_in": "r²SCAN+rVV10", "starting_structure": "a calculated one, made by putting other elements into a structure from the Materials Project or the Crystallography Open Database and relaxing it with the learned potential PET-OMat"}, "ground_state": {"method": "r²SCAN+rVV10", "program": "dft", "energy_above_hull_meV_per_atom": 0, "magnetic_order": "none"}, "notes_on_the_results": {"notes": ["The remaining notes are on the crystal's structure and ground state.", "The crystal's relaxation moved far from the starting structure.", "Learned potentials relaxed some other structures of this formula and put them higher, and DFT didn't calculate them, so one may still be lower."]}, "run_times": {"this_property": ["r²SCAN+rVV10 single point with band energies, 6 runs (12 atoms, 45 k-points): from 7 s (bands at 62 k-points) to 21 s (bands at 288 k-points) on 16 vCPUs, summing to 83 s.", "BoltzTraP2, band interpolation and Boltzmann transport (12 atoms, 6 bands, 632 irreducible k-points): 38 s on 4 vCPUs (AMD EPYC).", "Together these used 25 vCPU-minutes."]}}